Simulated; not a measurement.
{"reaction": "VEt4 → VEt3 + Et", "what": "Loss of Et from tetraethylvanadium as a radical, in the gas", "ligands": {"Et": "ethyl"}, "about": "Each species is calculated as one uncharged molecule in vacuum, in its lowest form found, whatever its form in a real solid, liquid or vapour. Molecules are chosen to fill series, and some have never been made.", "series": ["Loss of Et from MEt4 as a radical, in the gas", "Loss of X from VX4 as a radical, in the gas"], "method": {"program": "The DFT code, in Gaussian basis sets, with all electrons and scalar relativity (X2C).", "structures": "Shapes, conformers and spins were searched with the learned potential OrbMol-v2. The lowest few of each spin were then relaxed in PBE0-D3(BJ), which also gave the harmonic vibrations. That used x2c-TZVPPall on C and H, and the energies' basis on other atoms.", "energies": "Single points on those structures, each with a search for lower electronic states, in x2c-TZVPPall (quadruple zeta from K on) with added diffuse functions, and with no counterpoise correction. Open shells are unrestricted, and so is a singlet where that lowers it. Each species has the spin that is lowest in ωB97M-V, which is the main method. ωB97M(2) is a double hybrid. Its second-order term can fail badly for a partly filled d shell, above all in the first row.", "CCSD(T)": "On restricted Hartree–Fock orbitals, in x2c-TZVPPall, plus MP2's change on going to x2c-QZVPPall with added diffuse functions. Hf to Hg instead have cc-pwCVTZ-PP and cc-pwCVQZ-PP, with core potentials. The valence is correlated, with any shells just under it, and the rest is frozen. It isn't extrapolated to a complete basis.", "thermal_terms": "An ideal gas at 1 bar, of rigid rotors with PBE0-D3(BJ)'s unscaled harmonic vibrations. The entropy of modes under about 100 cm⁻¹ is damped by Grimme's formula. Only one conformer counts, so entropies and free energies of floppy molecules are rough. All the methods share these terms, and the spin–orbit shift.", "charges_and_bond_orders": "Intrinsic charges and spin populations come from the DFT code's own form of intrinsic atomic orbitals, and bond orders are Wiberg–Mayer indices in similar orbitals.", "spin_orbit_coupling": "Only degenerate radicals' first-order lowering is counted, from their PBE0 orbitals, or for a free atom from the DFT code's built-in PBE atom."}, "check_against_measurements": "On 30 measured transition metals' bond enthalpies (nearly all to F, Cl or methyl, and none of them to Zr or Hf), ωB97M-V is off by a mean of 18 kJ/mol (4.8%), and passes the marks that were set beforehand. Its changes between like molecules are 23% off, and 47 of the 49 clear ones have the right sign. The other methods' mean errors are PBE0-D3(BJ) 3.7%, r²SCAN-D4 6.2%, ωB97M(2) 5.3%, CCSD(T) 3.8% on 25. CCSD(T)'s leaves out 1 case with a free Cu atom or opposed spins, withheld by a rule made after this check showed that such values can be far off.", "check_of_the_search": "Of 139 random reactions that were searched again, with 2.5 times the effort and other random starts, 0 of 263 species and 2 of 32 saddles came out over 4 kJ/mol lower. The largest fall in a barrier was 41 kJ/mol (13%). The reaction enthalpies moved by a mean of 0.1 kJ/mol (0.04%). That leaves out 1 whose repeat hadn't ended.", "products_less_reactants": {"enthalpy_at_298_K_kJ_per_mol": {"ωB97M-V": 185.6, "PBE0-D3(BJ)": 186.3, "r²SCAN-D4": 191.4, "ωB97M(2)": 203.1, "CCSD(T)": 203.1}, "agreement": "The 5 values agree on its sign. They span 17 kJ/mol, or 9% of ωB97M-V's.", "its_parts_kJ_per_mol": {"ωB97M-V electronic energy": 196.9, "spin–orbit shift": 0.0, "PBE0-D3(BJ) zero-point energy": -12.5, "heating to 298 K": 1.2}, "PBE0-D3(BJ)_entropy_at_298_K_J_per_mol_K": 187, "ωB97M-V_Gibbs_energy_at_1_bar_kJ_per_mol": {"298 K": 130, "500 K": 90, "700 K": 51}, "D3(BJ)_dispersion's_part_of_PBE0's_value_kJ_per_mol": 15.0}, "the_broken_bond_in_PBE0-D3(BJ)": {"ligand": "Et", "distances_Å": {"V–C": 2.013}, "bond_order": 0.86, "relaxed_force_constant_N_per_m": 190, "ligand's_intrinsic_charge_e": -0.32, "ligand's_Bader_charge_e": -0.42, "electronic_energy_to_part_the_unrelaxed_fragments_kJ_per_mol": 261, "their_relaxation_afterwards_kJ_per_mol": {"the rest": -32, "the ligand": -31}}, "ceilings_on_the_rate": {"method": "A rough ceiling, as no path was searched: the equilibrium constant, times the rate at which the two products would rejoin if every collision of hard spheres 5 Å across did so, and at most kT/h. A barrier to rejoining, a change of spin or the need to line up makes the real rate lower, perhaps by powers of ten. It's the forward rate alone, in the high-pressure limit, so a small molecule at a reactor's pressure can be far slower, and a surface far faster. The rates aren't checked against measurements, and an error of 10 kJ/mol changes one 8-fold at 300 °C. The methods share their entropies, whose error can be tenfold too, and isn't in the spread.", "200 °C": {"log10_of_the_rate_per_s": {"ωB97M-V": -0.7, "PBE0-D3(BJ)": -0.7, "r²SCAN-D4": -1.3, "ωB97M(2)": -2.6, "CCSD(T)": -2.6}, "spread_across_methods_in_powers_of_ten": 1.9, "in_ωB97M-V": {"set_by": "the products' parting", "ΔH_kJ_per_mol": 184, "log10_of_the_prefactor_of_exp(−ΔH/RT)_per_s": 19.7}}, "300 °C": {"log10_of_the_rate_per_s": {"ωB97M-V": 2.9, "PBE0-D3(BJ)": 2.9, "r²SCAN-D4": 2.4, "ωB97M(2)": 1.3, "CCSD(T)": 1.3}, "spread_across_methods_in_powers_of_ten": 1.6, "in_ωB97M-V": {"set_by": "the products' parting", "ΔH_kJ_per_mol": 183, "log10_of_the_prefactor_of_exp(−ΔH/RT)_per_s": 19.6}}, "400 °C": {"log10_of_the_rate_per_s": {"ωB97M-V": 5.4, "PBE0-D3(BJ)": 5.4, "r²SCAN-D4": 5.0, "ωB97M(2)": 4.1, "CCSD(T)": 4.1}, "spread_across_methods_in_powers_of_ten": 1.4, "in_ωB97M-V": {"set_by": "the products' parting", "ΔH_kJ_per_mol": 182, "log10_of_the_prefactor_of_exp(−ΔH/RT)_per_s": 19.6}}}, "species": [{"species": "VEt4", "name": "tetraethylvanadium", "formula": "C8H20V", "spin": "doublet", "⟨S²⟩_in_ωB97M-V": 0.769, "starts_relaxed": {"by the learned potential": 44, "by DFT, until clearly higher": 3}, "in_PBE0-D3(BJ)": {"bonds_to_the_centre": [{"ligand": "Et", "count": 4, "distances_Å": {"V–C": 2.012}, "bond_order": 0.86, "relaxed_force_constant_N_per_m": 189, "ligand's_intrinsic_charge_e": -0.32}], "angles_degrees": {"C–V–C": [105, 111, 112]}, "centre's_charge_e": {"intrinsic": 1.29, "Bader": 1.69}, "centre's_intrinsic_spin_population": 1.18, "dipole_moment_D": 0.01, "highest_filled_level_eV": -6.05, "orbital_gap_eV": 4.31, "zero_point_energy_kJ_per_mol": 664.3, "entropy_at_298_K_J_per_mol_K": 533, "strongest_harmonic_infrared_bands_[cm⁻¹,km/mol]": [[484, 89], [569, 76], [3022, 190], [3081, 94], [3105, 109]], "atoms_Å": "V 0.000 0.000 0.000; C -1.332 1.486 2.259; C -0.319 1.630 1.136; H -1.115 0.621 2.892; H -1.356 2.361 2.917; H -2.343 1.354 1.867; H 0.700 1.781 1.530; H -0.538 2.492 0.494; C -1.891 0.812 -2.201; C -1.670 -0.215 -1.103; H -2.745 0.565 -2.841; H -2.081 1.803 -1.784; H -1.019 0.898 -2.856; H -2.539 -0.298 -0.439; H -1.496 -1.221 -1.521; C 1.832 -0.788 -2.257; C 1.644 0.222 -1.137; H 2.662 -0.526 -2.922; H 2.041 -1.784 -1.861; H 0.939 -0.869 -2.882; H 1.454 1.234 -1.534; H 2.532 0.297 -0.498; C 1.395 -1.512 2.204; C 0.353 -1.642 1.107; H 1.196 -0.653 2.852; H 2.396 -1.376 1.787; H 1.435 -2.394 2.851; H 0.555 -2.495 0.448; H -0.656 -1.798 1.525"}}, {"species": "VEt3", "name": "triethylvanadium", "formula": "C6H15V", "spin": "triplet", "⟨S²⟩_in_ωB97M-V": 2.037, "spins_tried": ["singlet", "triplet"], "electronic_energies_of_other_low_spins_over_this_one_kJ_per_mol": {"broken-symmetry singlet (a mixture of spins, with ⟨S²⟩ = 1.00 in ωB97M-V)": {"ωB97M-V": 56.9, "PBE0-D3(BJ)": 55.0, "r²SCAN-D4": 58.4, "ωB97M(2)": 59.0}}, "starts_relaxed": {"by the learned potential": 50, "by DFT, until clearly higher": 4}, "in_PBE0-D3(BJ)": {"bonds_to_the_centre": [{"ligand": "Et", "count": 2, "distances_Å": {"V–C": 2.028}, "bond_order": 0.79, "relaxed_force_constant_N_per_m": 204, "ligand's_intrinsic_charge_e": -0.35}, {"ligand": "Et", "count": 1, "distances_Å": {"V–C": 2.061}, "bond_order": 0.81, "relaxed_force_constant_N_per_m": 174, "ligand's_intrinsic_charge_e": -0.41}], "angles_degrees": {"C–V–C": [117, 119, 124]}, "centre's_charge_e": {"intrinsic": 1.11, "Bader": 1.47}, "centre's_intrinsic_spin_population": 2.21, "dipole_moment_D": 0.85, "highest_filled_level_eV": -5.59, "orbital_gap_eV": 4.79, "zero_point_energy_kJ_per_mol": 496.0, "entropy_at_298_K_J_per_mol_K": 465, "strongest_harmonic_infrared_bands_[cm⁻¹,km/mol]": [[568, 57], [592, 67], [2623, 93], [3013, 78], [3089, 57]], "atoms_Å": "V 0.000 0.000 0.000; C 2.090 -1.148 -0.143; C 1.082 -1.424 0.955; H 2.293 -2.003 -0.788; H 3.035 -0.734 0.207; H 1.740 -0.362 -0.886; H 1.439 -1.179 1.955; H 0.687 -2.440 0.940; C 1.897 2.438 0.192; C 0.451 1.984 0.328; H 2.024 3.517 0.332; H 2.541 1.950 0.929; H 2.306 2.198 -0.795; H -0.182 2.486 -0.423; H 0.043 2.285 1.303; C -2.386 0.120 -0.152; C -1.522 -0.401 -1.283; H -3.112 -0.596 0.233; H -2.896 1.056 -0.381; H -1.792 0.387 0.781; H -1.616 0.161 -2.211; H -1.662 -1.465 -1.477"}}, {"species": "Et", "name": "ethyl radical", "formula": "C2H5", "smiles": "[CH2]C", "spin": "doublet", "⟨S²⟩_in_ωB97M-V": 0.753}], "run_times": ["search over shapes, conformers and spins, with the learned potential OrbMol-v2, 3 runs (7 to 29 atoms): 14 to 303 s each on 4 vCPUs (AMD EPYC, Intel Xeon).", "PBE0-D3(BJ) relaxations and vibrations, in the DFT code (29 atoms): 844 s on 16 vCPUs (AMD EPYC).", "single points in four functionals, with PBE0's charges and bond orders, in the DFT code (29 atoms): 435 s on 16 vCPUs (AMD EPYC).", "PBE0-D3(BJ) relaxations and vibrations, in the DFT code (22 atoms): 992 s on 8 vCPUs (AMD EPYC).", "single points in four functionals, with PBE0's charges and bond orders, in the DFT code, 2 runs (22 atoms): 476 to 906 s each on 8 vCPUs (AMD EPYC).", "PBE0-D3(BJ) relaxations and vibrations, in the DFT code (7 atoms): 20 s on 4 vCPUs (AMD EPYC).", "single points in four functionals, with PBE0's charges and bond orders, in the DFT code (7 atoms): 19 s on 4 vCPUs (AMD EPYC).", "CCSD(T) in a triple-zeta basis, and MP2 in a quadruple-zeta one, in the DFT code (29 atoms): 180 s on one H200.", "CCSD(T) in a triple-zeta basis, and MP2 in a quadruple-zeta one, in the DFT code (22 atoms): 73 s on one H100.", "CCSD(T) in a triple-zeta basis, and MP2 in a quadruple-zeta one, in the DFT code (7 atoms): 9 s on 4 vCPUs (AMD EPYC).", "PBE0-D3(BJ) single points of the two unrelaxed fragments, in the DFT code (22 atoms): 19 s on 8 vCPUs (AMD EPYC)."]}